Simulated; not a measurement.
{"material": "Na(110) on Ti-ended Ti₂GaC(0001) (211 MAX structure)", "family": "metal films on conducting carbides and nitrides", "design": {"metal": "Na(110)", "substrate": "Ti2GaC(0001):Ti"}, "interface": "Na(110) on Ti-ended Ti₂GaC(0001) (211 MAX structure)", "metal_structure": "bcc", "model": "A clean film on a clean face, at 0 K. It is strained to a common cell with at least six of its atoms to a layer, and never to a smaller one or a multiple of that, even where the two lattices match, so it usually meets the face at many different sites. The work of adhesion is the work to part them, or twice the metal's surface energy if that is less. The contact angle follows from it by the Young–Dupré equation.", "method": "r²SCAN+rVV10 with PAW at 450 eV, in the DFT code. The learned potential PET-MAD searched for the face's reconstruction and the film's placing, and DFT relaxed the lowest that it found, with the ceramic's lower half held and the film's outer layers rigid. There is no dipole correction. Each material's crystal and surface energy, and an insulator's band edges, were calculated once beforehand, and aren't among this design's timed runs.", "check_against_measurements": {"summary": "The work of adhesion was compared with published wetting, mostly read at second hand (Samsonov 1980, Xiao 1996, Nicholas 1998, Frage 2002, and others). Nearly all is of liquid drops, whose works were divided by 0.78, the median ratio of the liquids' measured tensions to the calculated surface energies. Only six pairs on these crystals were scored, too few for a verdict. Changes between Ag, Cu, Co and Ni on TiN were 0.89 J/m² off, against 1.68 for predicting none. The one change of substrate was 2.7 J/m² off, against a single doubtful angle for Co on ZrN, so the least change is supported only for a change of metal. On TiN and TiC, Ag, Cu, Co and Sn came out 0.5 to 1.2 J/m² too high. Pairs that reacted in the laboratory or were disputed were left out, though some are allowed here, such as Co on TiC. The angle was not scored, and the height is unchecked. Those six are all on the rock salt structure. Two that were found later, Cu on Mo₂C and Ag on Ti₂SnC, were missed by 0.1 and 0.2 J/m². The second was calculated to wet fully, so its value is just twice silver's surface energy. The other structures are unchecked, as are films of Sb, Bi and compounds.", "properties": {"work of adhesion": {"bar": "missed, with an error in a change of 1.30 J/m² where at most 0.45 was allowed, on 4 independent changes where 8 were needed", "least_change_taken_as_resolved": "1.5 J/m²"}}}, "warnings": ["This face's ending names its highest atoms, or an ionic crystal's highest cation, which needn't make up its whole outer plane."], "work_of_adhesion_J_per_m2": 0.53, "work_to_part_J_per_m2": 1.41, "work_to_part_before_sides_relax_J_per_m2": 1.43, "work_to_part_by_PET_MAD_J_per_m2": 1.27, "given_back_as_sides_relax_J_per_m2": {"film": 0.01, "ceramic": 0.0}, "contact_angle_degrees": 0, "metal_surface_energy_J_per_m2": 0.26, "ceramic_surface_energy_mean_of_both_faces_J_per_m2": 2.48, "first_layer_above_highest_ceramic_atom_angstrom": 2.91, "first_layer_to_nearest_ceramic_atom": {"Na–Ti": {"least_angstrom": 3.11, "mean_angstrom": 3.19, "film_atoms": 6, "film_atoms_near_the_least": 6, "near_means_within_angstrom": 0.35}, "Na–C": {"least_angstrom": 4.02, "mean_angstrom": 4.18, "film_atoms": 6, "film_atoms_near_the_least": 6, "near_means_within_angstrom": 0.35}, "Na–Ga": {"least_angstrom": 7.45, "mean_angstrom": 7.48, "film_atoms": 6, "film_atoms_near_the_least": 6, "near_means_within_angstrom": 0.35}}, "in_the_top_angstrom_of_a_cell_of_the_bare_face": "1 Ti", "area_angstrom2": 73.0, "film_principal_strains": [0.0151, -0.0428], "angle_as_laid_between_film_shortest_in_plane_bond_and_face_shortest_repeat_degrees": 13.9, "k_mesh": [3, 3, 1], "crystals": ["Ti₂GaC is indexed in P63/mmc, with a = 3.061 Å, c = 13.313 Å, as DFT relaxed it. It started from the Materials Project's entry mp-12537, which PET-MAD relaxed first."], "structure_relaxed_by_PET_MAD": {"cell_angstrom": [[6.122, 5.302, 0.0], [-4.592, 7.953, 0.0], [0.0, 0.0, 34.198]], "elements": ["Ti", "Ti", "Ti", "Ti", "Ti", "Ti", "Ti", "Ti", "Ti", "C", "C", "C", "C", "C", "C", "C", "C", "C", "Ti", "Ti", "Ti", "Ti", "Ti", "Ti", "Ti", "Ti", "Ti", "Ga", "Ga", "Ga", "Ga", "Ga", "Ga", "Ga", "Ga", "Ga", "Ti", "Ti", "Ti", "Ti", "Ti", "Ti", "Ti", "Ti", "Ti", "C", "C", "C", "C", "C", "C", "C", "C", "C", "Ti", "Ti", "Ti", "Ti", "Ti", "Ti", "Ti", "Ti", "Ti", "Ga", "Ga", "Ga", "Ga", "Ga", "Ga", "Ga", "Ga", "Ga", "Na", "Na", "Na", "Na", "Na", "Na", "Na", "Na", "Na", "Na", "Na", "Na", "Na", "Na", "Na", "Na", "Na", "Na", "Na", "Na", "Na", "Na", "Na", "Na"], "positions_angstrom": [[-1.56, 4.423, 16.58], [-0.0, 7.045, 16.594], [1.508, 9.693, 16.58], [0.008, 1.784, 16.587], [1.526, 4.426, 16.593], [3.08, 7.068, 16.581], [-3.08, 7.063, 16.601], [-1.537, 9.708, 16.59], [4.591, 4.415, 16.602], [3.04, 10.599, 15.435], [-1.539, 7.94, 15.447], [-0.01, 10.597, 15.443], [4.593, 7.955, 15.43], [-0.011, 5.295, 15.435], [1.525, 7.937, 15.434], [6.118, 5.301, 15.445], [1.532, 2.652, 15.438], [3.062, 5.298, 15.442], [3.051, 8.831, 14.294], [-1.542, 6.181, 14.3], [-0.012, 8.825, 14.3], [4.594, 6.181, 14.3], [-0.003, 3.535, 14.295], [1.529, 6.179, 14.298], [1.519, 11.483, 14.3], [-3.065, 8.831, 14.304], [3.059, 3.531, 14.3], [-1.535, 4.422, 12.118], [-0.006, 7.066, 12.122], [1.52, 9.722, 12.121], [0.001, 1.765, 12.12], [1.532, 4.419, 12.119], [3.06, 7.065, 12.119], [-3.067, 7.071, 12.123], [-1.535, 9.72, 12.121], [4.589, 4.42, 12.12], [3.061, 8.837, 9.931], [-1.531, 6.186, 9.931], [0.0, 8.837, 9.931], [4.592, 6.186, 9.931], [0.0, 3.535, 9.931], [1.531, 6.186, 9.931], [1.531, 11.488, 9.931], [-3.061, 8.837, 9.931], [3.061, 3.535, 9.931], [-3.061, 5.302, 8.8], [-1.53, 7.953, 8.8], [0.0, 10.604, 8.8], [-1.53, 2.651, 8.8], [0.0, 5.302, 8.8], [1.531, 7.953, 8.8], [0.0, 0.0, 8.8], [1.531, 2.651, 8.8], [3.061, 5.302, 8.8], [-1.53, 4.419, 7.637], [0.0, 7.07, 7.637], [1.531, 9.721, 7.637], [0.0, 1.768, 7.637], [1.531, 4.419, 7.637], [3.062, 7.07, 7.637], [-3.061, 7.07, 7.637], [-1.53, 9.721, 7.637], [4.592, 4.419, 7.637], [3.06, 8.837, 5.5], [-1.532, 6.186, 5.5], [-0.001, 8.837, 5.5], [4.591, 6.186, 5.5], [-0.001, 3.535, 5.5], [1.53, 6.186, 5.5], [1.53, 11.488, 5.5], [-3.062, 8.837, 5.5], [3.06, 3.535, 5.5], [2.108, 10.499, 19.511], [1.174, 13.866, 19.505], [1.073, 17.371, 19.486], [4.768, 13.132, 19.478], [4.555, 16.62, 19.436], [-2.498, 14.891, 19.505], [0.382, 9.032, 22.645], [-0.142, 12.548, 22.722], [-0.655, 16.086, 22.629], [3.449, 11.682, 22.729], [2.919, 15.203, 22.631], [2.405, 18.742, 22.728], [1.899, 10.344, 25.721], [1.389, 13.879, 25.721], [0.879, 17.414, 25.721], [4.96, 12.995, 25.721], [4.45, 16.53, 25.721], [-2.182, 14.762, 25.721], [0.369, 9.018, 28.698], [-0.142, 12.553, 28.698], [-0.652, 16.088, 28.698], [3.43, 11.67, 28.698], [2.92, 15.204, 28.698], [2.409, 18.739, 28.698]]}, "structure_relaxed_by_DFT": {"cell_angstrom": [[6.122, 5.302, 0.0], [-4.592, 7.953, 0.0], [0.0, 0.0, 34.198]], "elements": ["Ti", "Ti", "Ti", "Ti", "Ti", "Ti", "Ti", "Ti", "Ti", "C", "C", "C", "C", "C", "C", "C", "C", "C", "Ti", "Ti", "Ti", "Ti", "Ti", "Ti", "Ti", "Ti", "Ti", "Ga", "Ga", "Ga", "Ga", "Ga", "Ga", "Ga", "Ga", "Ga", "Ti", "Ti", "Ti", "Ti", "Ti", "Ti", "Ti", "Ti", "Ti", "C", "C", "C", "C", "C", "C", "C", "C", "C", "Ti", "Ti", "Ti", "Ti", "Ti", "Ti", "Ti", "Ti", "Ti", "Ga", "Ga", "Ga", "Ga", "Ga", "Ga", "Ga", "Ga", "Ga", "Na", "Na", "Na", "Na", "Na", "Na", "Na", "Na", "Na", "Na", "Na", "Na", "Na", "Na", "Na", "Na", "Na", "Na", "Na", "Na", "Na", "Na", "Na", "Na"], "positions_angstrom": [[-1.543, 4.42, 16.565], [0.009, 7.055, 16.579], [1.519, 9.701, 16.562], [0.01, 1.784, 16.568], [1.536, 4.423, 16.59], [3.08, 7.066, 16.56], [-3.068, 7.062, 16.591], [-1.532, 9.716, 16.578], [4.595, 4.412, 16.591], [3.054, 10.601, 15.468], [-1.531, 7.945, 15.476], [-0.002, 10.6, 15.47], [4.597, 7.955, 15.461], [0.0, 5.297, 15.469], [1.533, 7.943, 15.462], [6.124, 5.302, 15.476], [1.536, 2.653, 15.467], [3.067, 5.298, 15.469], [3.061, 8.835, 14.297], [-1.533, 6.185, 14.308], [-0.003, 8.83, 14.305], [4.599, 6.181, 14.305], [0.005, 3.537, 14.302], [1.533, 6.179, 14.304], [1.529, 11.488, 14.308], [-3.059, 8.831, 14.31], [3.065, 3.534, 14.308], [-1.528, 4.419, 12.126], [-0.0, 7.065, 12.127], [1.529, 9.722, 12.127], [0.004, 1.766, 12.127], [1.532, 4.414, 12.126], [3.064, 7.066, 12.126], [-3.061, 7.066, 12.128], [-1.531, 9.719, 12.128], [4.594, 4.415, 12.127], [3.061, 8.837, 9.931], [-1.531, 6.186, 9.931], [0.0, 8.837, 9.931], [4.592, 6.186, 9.931], [0.0, 3.535, 9.931], [1.531, 6.186, 9.931], [1.531, 11.488, 9.931], [-3.061, 8.837, 9.931], [3.061, 3.535, 9.931], [-3.061, 5.302, 8.8], [-1.53, 7.953, 8.8], [0.0, 10.604, 8.8], [-1.53, 2.651, 8.8], [0.0, 5.302, 8.8], [1.531, 7.953, 8.8], [0.0, 0.0, 8.8], [1.531, 2.651, 8.8], [3.061, 5.302, 8.8], [-1.53, 4.419, 7.637], [0.0, 7.07, 7.637], [1.531, 9.721, 7.637], [0.0, 1.768, 7.637], [1.531, 4.419, 7.637], [3.062, 7.07, 7.637], [-3.061, 7.07, 7.637], [-1.53, 9.721, 7.637], [4.592, 4.419, 7.637], [3.06, 8.837, 5.5], [-1.532, 6.186, 5.5], [-0.001, 8.837, 5.5], [4.591, 6.186, 5.5], [-0.001, 3.535, 5.5], [1.53, 6.186, 5.5], [1.53, 11.488, 5.5], [-3.062, 8.837, 5.5], [3.06, 3.535, 5.5], [2.094, 10.48, 19.519], [1.167, 13.89, 19.496], [1.05, 17.42, 19.513], [4.768, 13.104, 19.487], [4.562, 16.627, 19.492], [-2.456, 14.875, 19.516], [0.37, 9.035, 22.621], [-0.135, 12.556, 22.703], [-0.656, 16.092, 22.632], [3.453, 11.681, 22.709], [2.915, 15.207, 22.617], [2.418, 18.742, 22.703], [1.9, 10.345, 25.722], [1.39, 13.88, 25.722], [0.88, 17.415, 25.722], [4.962, 12.996, 25.722], [4.451, 16.531, 25.722], [-2.181, 14.764, 25.722], [0.37, 9.02, 28.698], [-0.14, 12.554, 28.698], [-0.651, 16.089, 28.698], [3.431, 11.671, 28.698], [2.921, 15.205, 28.698], [2.41, 18.74, 28.698]]}, "work_of_adhesion_is_capped": "The calculated work to part is larger than the metal's own work of cohesion, so the work of adhesion is the latter. The work to part is the interface's, and a margin of under about 0.1 J/m² doesn't settle which would break first.", "run_times": ["search of a film's placings with PET-MAD (96 atoms): 32 s on 16 vCPUs (AMD EPYC).", "r²SCAN+rVV10 relaxation of a slab, 5 runs (24 to 96 atoms): 19 to 171 s each on 16 vCPUs (AMD EPYC, Intel Xeon)."]}